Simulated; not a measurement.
{"formula": "HoNiSb", "space_group": "F-43m", "property": "relaxed structure and ground state", "method": {"name": "MS2", "program": "VASP 6.6.1", "in_general": "The crystal is relaxed with density functional theory in VASP, a plane-wave PAW code, using MS2, a meta-GGA functional, with spin. DFT starts from a learned potential's guess (PET-MAD or PET-OMat) where that lies near the starting structure, and from the starting structure too where the guess goes far. A few collinear magnetic orders are tried wherever a moment survives, and the relaxation keeps the starting symmetry unless such an order lowers it. All this is at 0 K, for perfectly ordered crystals, without zero-point energy, spin–orbit coupling, a Hubbard U or long-range dispersion forces. VASP gives the energies, forces and stresses, and our own optimiser moves the atoms and the cell, with the stress corrected for the finite cutoff. In our tests, runs on one structure settled in states up to 0.17 eV per atom apart, and volumes were up to 8% too small.", "caveats": ["Holding 4f in the core can leave false steps in formation energy against La and Lu, which keep it in the valence. We haven't measured them in MS2. A frozen 4f shell overstates the lanthanides' contraction. In our r²SCAN tests against measured cells, insulators' volumes were typically 2% too large with Pr or Nd and 1 to 2% too small with Dy to Tm, against 0.5% too large with Y, La or Lu.", "Our PAW files hold the 4f electrons of Ho in the core, as those of a trivalent ion, so its 4f moments and levels are left out unless a method treats that shell by name."]}, "notes": ["Ho is calculated as trivalent, with its 4f electrons held in the core, so their moment and levels are left out.", "Holding 4f in the core can leave false steps in formation energy against La and Lu, which keep it in the valence. We haven't measured them in MS2. A frozen 4f shell overstates the lanthanides' contraction. In our r²SCAN tests against measured cells, insulators' volumes were typically 2% too large with Pr or Nd and 1 to 2% too small with Dy to Tm, against 0.5% too large with Y, La or Lu."], "values": {"volume_Å3_per_atom": 20.24, "density_g_per_cm3": 9.45, "formation_energy_eV_per_atom": -0.913, "band_gap_eV": 0.36, "least_direct_gap_eV": 1.31, "magnetic_order_without_4f_moments": "none"}, "structure": {"cell": {"a": 6.239}, "sites": [["Ho", "4a", 0, 0, 0], ["Ni", "4c", 0.25, 0.25, 0.25], ["Sb", "4b", 0.5, 0.5, 0.5]], "relaxed_in": "MS2", "starting_structure": "a measured one from the Crystallography Open Database", "before_relaxation": {"space_group": "F-43m", "cell": {"a": 6.29}, "sites": [["Ho", "4a", 0, 0, 0], ["Ni", "4c", 0.25, 0.25, 0.25], ["Sb", "4b", 0.5, 0.5, 0.5]]}}, "measured": ["Measured at an unlisted temperature: a = 6.290 Å (Proc. Rare Earth Res. Conf., 11th 2, 642, 1974; COD 1537832). The relaxed volume is 2.4% smaller."], "notes_on_the_results": {"notes": ["Relaxed HoNiSb: space group F-43m, 3 atoms in the primitive cell, 20.24 Å³ per atom, 9.45 g/cm³", "Neighbours: Ho has 4 Ni at 2.70 Å and 6 Sb at 3.12 Å. Ni has 4 Sb at 2.70 Å and 4 Ho at 2.70 Å. Sb has 4 Ni at 2.70 Å and 6 Ho at 3.12 Å.", "Formation energy: −0.913 eV per atom, from hcp Ho (space group P6_3/mmc), ferromagnetic fcc Ni (space group Fm-3m) and rhombohedral Sb (space group R-3m).", "Magnetism: no moments survive from a start with parallel spins. Ho's 4f moment is left out, since its 4f electrons are held in the core.", "Band gap (MS2): 0.36 eV, indirect, from Γ to X. The least direct gap is 1.31 eV, at a point near k = (0.17, 0.06, 0). Here k is in the reciprocal axes of the conventional cell."]}, "run_times": {"this_calculation": ["The learned potential PET-OMat, first guess at the structure, which DFT may not use (3 atoms): 7 s on 4 vCPUs (Intel Xeon).", "VASP, MS2 single point, 5 runs (3 atoms): from 46 s (5×5×5 k-mesh, light settings) to 2.4 min (8×8×8 k-mesh) on 4 vCPUs, summing to 7.6 min.", "The learned potential PET-OMat, finite-difference Hessian to precondition DFT's relaxation (3 atoms): 10 s on 4 vCPUs (AMD EPYC).", "VASP, MS2 relaxation (3 atoms, 6×6×6 k-mesh, 3 steps): 4.7 min on 4 vCPUs (AMD EPYC).", "VASP, MS2 single point with band energies (3 atoms, 7×7×7 k-mesh, bands at 99 k-points): 6.1 min on 4 vCPUs (AMD EPYC).", "Together these used 75 vCPU-minutes."]}}